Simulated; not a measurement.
{"formula": "Ag2PdP2O7", "space_group": "C2/c", "property": "Raman spectrum", "method": {"name": "harmonic modes at Γ, from force constants, Born charges and Raman tensors by perturbation theory in r²SCAN, with Placzek's formula for a powder's areas at 532 nm and 300 K, off resonance", "program": "The DFT code, with our own scripts for the modes, their symmetries and their areas", "known_error": "In our tests on 40 insulators, half of 110 measured Raman lines were met within 1.4%, and nine in ten within 7%; the line of largest area was the one that is measured strongest in 8 of 10 crystals (whose spectra we took from memory), and no efficiency was set against a measured one."}, "notes": ["Strongest means of largest area. Widths aren't calculated, and a narrow line may stand taller.", "Only a few kinds of bond are examined in naming a mode's motion, so it may also stretch others.", "The remaining notes are on the crystal's structure and ground state.", "r²SCAN puts Cu's and Ag's filled d levels too high, so such a compound's gap is typically 0.8 to 1.5 eV too narrow, and can close."], "caution": "Some of these results are doubtful; see the notes after them.", "structure": {"cell": {"a": 16.272, "b": 5.554, "c": 8.56, "beta": 120.67}, "sites": [["Ag", "8f", 0.2435, 0.2056, 0.291], ["Pd", "4a", 0, 0, 0], ["P", "8f", 0.1023, 0.3429, 0.849], ["O", "4e", 0, 0.5245, 0.25], ["O", "8f", 0.1061, 0.1908, 0.003], ["O", "8f", 0.1068, 0.1918, 0.7028], ["O", "8f", 0.1792, 0.4692, 0.424]], "relaxed_in": "r²SCAN", "starting_structure": "a measured one from the Crystallography Open Database"}, "values": {"lines_allowed_by_symmetry": 33, "strongest_line_cm-1": 371, "strongest_line_percent_of_area": 23, "strongest_line_efficiency_1e-9_per_cm_per_sr": 1200, "total_efficiency_1e-9_per_cm_per_sr": 5100, "lines": [{"frequency_cm-1": 19, "symmetry": "Ag", "area_percent_of_strongest": null, "kinetic_energy_and_motion": "Ag 98%"}, {"frequency_cm-1": 46, "symmetry": "Bg", "area_percent_of_strongest": null, "kinetic_energy_and_motion": "O 64%, Ag 26%"}, {"frequency_cm-1": 55, "symmetry": "Bg", "area_percent_of_strongest": 3, "kinetic_energy_and_motion": "O 52%, Ag 26%, P 22%"}, {"frequency_cm-1": 57, "symmetry": "Ag", "area_percent_of_strongest": 4, "kinetic_energy_and_motion": "Ag 63%, O 33%"}, {"frequency_cm-1": 82, "symmetry": "Bg", "area_percent_of_strongest": 7, "kinetic_energy_and_motion": "Ag 50%, O 49%"}, {"frequency_cm-1": 92, "symmetry": "Ag", "area_percent_of_strongest": 4, "kinetic_energy_and_motion": "Ag 76%, O 19%"}, {"frequency_cm-1": 102, "symmetry": "Bg", "area_percent_of_strongest": 3, "kinetic_energy_and_motion": "Ag 89%"}, {"frequency_cm-1": 110, "symmetry": "Bg", "area_percent_of_strongest": "<1", "kinetic_energy_and_motion": "Ag 85%"}, {"frequency_cm-1": 111, "symmetry": "Ag", "area_percent_of_strongest": 7, "kinetic_energy_and_motion": "O 50%, Ag 41%"}, {"frequency_cm-1": 159, "symmetry": "Ag", "area_percent_of_strongest": 23, "kinetic_energy_and_motion": "O 57%, P 25%, Ag 17%; shifts P₂O₇ groups"}, {"frequency_cm-1": 190, "symmetry": "Bg", "area_percent_of_strongest": 5, "kinetic_energy_and_motion": "O 64%, P 20%, Ag 15%"}, {"frequency_cm-1": 240, "symmetry": "Ag", "area_percent_of_strongest": 18, "kinetic_energy_and_motion": "O 95%; bends P₂O₇ groups"}, {"frequency_cm-1": 262, "symmetry": "Ag", "area_percent_of_strongest": 10, "kinetic_energy_and_motion": "O 84%; bends P₂O₇ groups"}, {"frequency_cm-1": 276, "symmetry": "Bg", "area_percent_of_strongest": 7, "kinetic_energy_and_motion": "O 76%, P 22%; bends P₂O₇ groups"}, {"frequency_cm-1": 284, "symmetry": "Bg", "area_percent_of_strongest": "<1", "kinetic_energy_and_motion": "O 77%, P 20%"}, {"frequency_cm-1": 301, "symmetry": "Bg", "area_percent_of_strongest": 28, "kinetic_energy_and_motion": "O 93%; bends P₂O₇ groups"}, {"frequency_cm-1": 371, "symmetry": "Ag", "area_percent_of_strongest": 100, "kinetic_energy_and_motion": "O 82%, P 18%; bends P₂O₇ groups"}, {"frequency_cm-1": 394, "symmetry": "Ag", "area_percent_of_strongest": 10, "kinetic_energy_and_motion": "O 89%; bends P₂O₇ groups"}, {"frequency_cm-1": 418, "symmetry": "Ag", "area_percent_of_strongest": 20, "kinetic_energy_and_motion": "O 73%, P 26%; bends P₂O₇ groups"}, {"frequency_cm-1": 464, "symmetry": "Bg", "area_percent_of_strongest": "<1", "kinetic_energy_and_motion": "O 60%, P 40%; bends P₂O₇ groups"}, {"frequency_cm-1": 519, "symmetry": "Bg", "area_percent_of_strongest": 7, "kinetic_energy_and_motion": "O 98%; bends P₂O₇ groups"}, {"frequency_cm-1": 546, "symmetry": "Ag", "area_percent_of_strongest": "<1", "kinetic_energy_and_motion": "O 74%, P 26%; bends P₂O₇ groups"}, {"frequency_cm-1": 558, "symmetry": "Bg", "area_percent_of_strongest": 6, "kinetic_energy_and_motion": "O 77%, P 23%; bends P₂O₇ groups"}, {"frequency_cm-1": 576, "symmetry": "Bg", "area_percent_of_strongest": 1, "kinetic_energy_and_motion": "O 73%, P 27%; bends P₂O₇ groups"}, {"frequency_cm-1": 623, "symmetry": "Ag", "area_percent_of_strongest": 38, "kinetic_energy_and_motion": "O 91%; bends P₂O₇ groups"}, {"frequency_cm-1": 748, "symmetry": "Ag", "area_percent_of_strongest": 1, "kinetic_energy_and_motion": "O 51%, P 49%; stretches P–O symmetrically"}, {"frequency_cm-1": 904, "symmetry": "Bg", "area_percent_of_strongest": 6, "kinetic_energy_and_motion": "O 79%, P 21%; stretches P–O antisymmetrically"}, {"frequency_cm-1": 973, "symmetry": "Bg", "area_percent_of_strongest": "<1", "kinetic_energy_and_motion": "O 97%; stretches P–O"}, {"frequency_cm-1": 1017, "symmetry": "Ag", "area_percent_of_strongest": 9, "kinetic_energy_and_motion": "O 77%, P 23%; stretches P–O"}, {"frequency_cm-1": 1018, "symmetry": "Ag", "area_percent_of_strongest": 4, "kinetic_energy_and_motion": "O 63%, P 37%; stretches P–O antisymmetrically"}, {"frequency_cm-1": 1100, "symmetry": "Bg", "area_percent_of_strongest": 26, "kinetic_energy_and_motion": "O 60%, P 40%; stretches P–O antisymmetrically"}, {"frequency_cm-1": 1145, "symmetry": "Bg", "area_percent_of_strongest": 8, "kinetic_energy_and_motion": "O 60%, P 40%; stretches P–O antisymmetrically"}, {"frequency_cm-1": 1163, "symmetry": "Ag", "area_percent_of_strongest": 76, "kinetic_energy_and_motion": "O 59%, P 41%; stretches P–O antisymmetrically"}], "optical_modes_by_where_symmetry_allows_them": {"Raman": "16Ag + 17Bg", "infrared": "18Au + 18Bu"}, "mean_electronic_permittivity": 3.78}, "ground_state": {"method": "r²SCAN", "program": "dft", "energy_above_hull_meV_per_atom": 0, "magnetic_order": "none"}, "notes_on_the_results": {"notes": ["Its lines under 50 cm⁻¹ aren't counted among the strongest, in the shares or in the efficiencies. They lie close to the laser's own line, and their areas go nearly as the inverse square of an unsure frequency. As calculated, and in percent of the strongest line above 50 cm⁻¹, those areas are 12 at 19 and 7 at 46 cm⁻¹.", "The line at 1163 cm⁻¹ is 76% as strong as the strongest, so the calculation's error could make them change places.", "In the vibration at 371 cm⁻¹, with the largest move of an atom taken as 0.1 Å, the first-order changes of length include +0.03 to +0.06 Å for Pd–O (2.02 Å long) and −0.10 to −0.01 Å for Ag–O (2.31 to 2.48 Å long, and changing most at 2.48).", "For the three strongest lines above 50 cm⁻¹, the sites with at least 15% of the kinetic energy are: O3 (39%), O2 (21%) and P (18%) in the Ag line at 371 cm⁻¹; O4 (58%) and P (41%) in the Ag line at 1163 cm⁻¹; O1 (33%), O2 (28%) and O3 (23%) in the Ag line at 623 cm⁻¹. An element's sites are numbered in the structure's order.", "With a least direct gap of only 1.65 eV in r²SCAN, the Raman strengths are rough, and in our test a gap of 1.2 eV gave ZnO the wrong strongest line. They grow fast as a gap narrows, so any error in the gap shows in them, and a laser of 2.33 eV that is near the real gap, or above it, gives other strengths, by resonance.", "The lowest frequency is too near zero to tell whether the crystal would distort, since for such a vibration a real one under 20 cm⁻¹ can't be told from an imaginary one.", "In its harmonic spectrum, by frozen waves, a mode at Γ or on the zone's boundary is too soft, beside the calculation's noise, to be sure of its frequency or that it's real."]}, "run_times": {"this_property": ["r²SCAN DFPT Γ-point phonons, permittivity and Born charges with their ground state (24 atoms, 50 k-points, further k-points of its own for the field's response): 2.0 min on 16 vCPUs (AMD EPYC).", "r²SCAN DFPT Γ-point phonons with their ground state (24 atoms, 200 k-points): 3.6 min on 16 vCPUs (AMD EPYC).", "r²SCAN DFPT Raman tensors and χ⁽²⁾ with their ground state (24 atoms, 48 k-points, further k-points of its own for the field's response): 6.8 min on 16 vCPUs (Intel Xeon).", "Together these used 3.3 vCPU-hours."]}}